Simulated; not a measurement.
{"formula": "Ba2H2O", "space_group": "Ibam", "property": "effective masses", "method": {"name": "r²SCAN+rVV10 without spin–orbit coupling or phonons, as the bare bands' conductivity masses, averaged over each edge's carriers at 300 K", "program": "The DFT code and BoltzTraP2 26.3.1", "known_error": "We have no test on bands as narrow as its holes', whose masses depend strongly on the functional, and whose real carriers often hop as small polarons, while in our tests the electrons' masses of 12 semiconductors were 8% off HSE06's."}, "notes": ["A carrier's mass is the harmonic mean over directions.", "The distance to the next band is the least at one k-point, among the states within 0.1 eV of the edge.", "Coordinates of k are in the reciprocal axes of the conventional cell.", "The remaining notes are on the crystal's structure and ground state.", "The gap in r²SCAN+rVV10 is typically 20 to 30% too narrow, by our tests."], "structure": {"cell": {"a": 6.868, "b": 10.405, "c": 6.62}, "sites": [["Ba", "8j", 0.1859, 0.1343, 0], ["O", "4a", 0, 0, 0.25], ["H", "8g", 0, 0.3119, 0.25]], "relaxed_in": "r²SCAN+rVV10", "starting_structure": "a calculated one from the Alexandria database"}, "values": {"electron_mass_mₑ": 0.64, "electron_masses_by_direction_mₑ": {"along b": 0.45, "along c": 0.74, "along a": 0.92}, "electron_density_of_states_mass_mₑ": 0.66, "effective_density_of_conduction_states_at_300_K_per_cm3": 1.4e+19, "conduction_bottom_at": "zone-boundary point k = (0, 1, 0)", "distance_to_the_next_conduction_band_eV": 0.23, "hole_mass_mₑ": 3.5, "hole_masses_by_direction_mₑ": {"along c": 1.4, "along a": 11, "along b": 15}, "hole_density_of_states_mass_mₑ": 6.3, "effective_density_of_valence_states_at_300_K_per_cm3": 4e+20, "valence_top_at": "Γ", "distance_to_the_next_valence_band_eV": 0.06}, "ground_state": {"method": "r²SCAN+rVV10", "program": "dft", "energy_above_hull_meV_per_atom": 81, "magnetic_order": "none"}, "run_times": {"this_property": ["r²SCAN+rVV10 single point with band energies (10 atoms, 48 k-points, bands at 48 k-points): 16 s on 4 vCPUs (Intel Xeon).", "r²SCAN+rVV10 single point with band energies, 4 runs (10 atoms, 48 k-points): from 8 s (bands at 275 k-points) to 13 s (bands at 320 k-points) on 16 vCPUs, summing to 42 s.", "BoltzTraP2, band interpolation and Boltzmann transport (10 atoms, 6 bands, 537 irreducible k-points): 6 s on 4 vCPUs (AMD EPYC).", "Together these used 13 vCPU-minutes."]}}